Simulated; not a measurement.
{"formula": "SrGa2S4", "space_group": "Fddd", "property": "the electronic and static permittivities, Born charges and optical vibrations at Γ", "method": {"name": "the dielectric response, starting from the crystal as relaxed in r²SCAN", "program": "our DFT code", "run_in": "r²SCAN", "as_run": ["Our DFT code calculated the response to a field and the vibrations at Γ by perturbation theory in r²SCAN, for the relaxed crystal. The k-mesh may be coarse for the vibrations. It wasn't refined further, since a small error in their forces would change the static permittivity by under 4%."], "by_quantity": ["birefringence: r²SCAN, of the electrons alone, at long wavelengths; in size", "refractive index: r²SCAN, of the electrons alone, at long wavelengths"], "in_general": "Perturbation theory gives the electronic permittivity and, except in most magnets, the Born charges. Where it can't take the ground state's functional, another stands in. Harmonic vibrations give the ions' part. Against measurements, r²SCAN's electronic permittivity was typically 5% off (HSE06's 2%), at worst 31% high or 66% low, and the top frequency 3%. Across 120 crystals, r²SCAN's static permittivity was typically 4% off below 20, and 21% above. Our DFT code gives the electrons' response and force constants. A repeat uses VASP. Our own scripts take slopes where runs give only forces or Berry phases, impose symmetry and sum rules, find the modes, and apply Gonze and Lee's formulas."}, "notes": ["Our DFT code calculated the response to a field and the vibrations at Γ by perturbation theory in r²SCAN, for the relaxed crystal. The k-mesh may be coarse for the vibrations. It wasn't refined further, since a small error in their forces would change the static permittivity by under 4%."], "values": {"electronic_permittivity": 4.83, "static_permittivity": 8.7, "refractive_index": 2.198, "birefringence": 0.218, "lowest_optical_vibration_at_Γ_in_cm⁻¹": 57, "highest_vibration_at_Γ_without_the_longitudinal_shift_in_cm⁻¹": 408, "highest_vibration_at_Γ_with_the_longitudinal_shift_in_cm⁻¹": 408}, "structure": {"origin_choice": 2, "cell": {"a": 12.257, "b": 20.592, "c": 21.041}, "sites": [["Sr", "8a", 0.125, 0.125, 0.125], ["Sr", "8b", 0.125, 0.125, 0.625], ["Sr", "16g", 0.125, 0.125, 0.3733], ["Ga", "32h", 0.0858, 0.3037, 0.2498], ["Ga", "32h", 0.1235, 0.2627, 0.7505], ["S", "32h", 0.0011, 0, 0.9182], ["S", "32h", 0.0012, 0.2503, 0.6685], ["S", "32h", 0.0062, 0.3451, 0.499], ["S", "32h", 0.0149, 0.0773, 0.751]], "relaxed_in": "r²SCAN", "starting_structure": "a calculated one from the Materials Project"}, "notes_on_the_results": {"notes": ["Electronic permittivity ε∞, with the ions held: 5.28 along a, 4.88 along b and 4.33 along c, with a mean of 4.83. Well below the gap and above the vibrations, the mean gives a refractive index of 2.198, and the birefringence is 0.218.", "Born charges in e, as means over directions, with their range over an element's sites: Sr +2.53 to +2.55, Ga +2.52 to +2.59, S −1.96 to −1.88.", "Static permittivity, with the ions free and the cell held: 9.30 along a, 9.13 along b and 7.64 along c, with a mean of 8.69. Of the 3.86 that the ions add to the mean, 0.49 comes from the vibration at 213 cm⁻¹ (kinetic energy 77% S and 16% Ga), 0.44 from that at 193 cm⁻¹ (83% S and 12% Sr) and 0.32 from that at 110 cm⁻¹ (61% Sr, 25% Ga and 14% S). The lowest vibration that adds 0.1 or more is at 91 cm⁻¹ (38% Sr, 32% S and 30% Ga), and adds 0.13. The polar vibrations' mean frequency, weighted by what each adds and taken over inverse squares, is 166 cm⁻¹. That leaves out those under 91 cm⁻¹, which together add only 0.04.", "Optical vibrations at Γ, without the longitudinal shift, run from 57 to 408 cm⁻¹, and number 165. The lowest one's kinetic energy is 58% Ga and 39% S, and the highest one's 71% S and 29% Ga. With the field that a long polar wave brings, the polar vibrations reach 407 cm⁻¹ at most, so the highest frequency is still the 408 of one that isn't polar."]}, "run_times": {"this_calculation": ["Our DFT code, r²SCAN DFPT Γ-point phonons, permittivity and Born charges with their ground state (56 atoms, 2×2×2 k-mesh, 2×2×2 k-mesh for the density and further k-points of its own for the field's response): 8.0 min on 16 vCPUs (Intel Xeon)."]}}